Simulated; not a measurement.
{"formula": "TlCaSeCl", "space_group": "R3m", "property": "effective masses", "method": {"name": "r²SCAN+rVV10 without spin–orbit coupling or phonons, as the bare bands' conductivity masses, averaged over each edge's carriers at 300 K", "program": "The DFT code and BoltzTraP2 26.3.1", "known_error": "Without spin–orbit coupling, masses in compounds of Tl, Pb, Bi, Po or At can be far off, and in our tests on two lead chalcogenides were about four times the measured ones or more."}, "notes": ["A carrier's mass is the harmonic mean over directions.", "The distance to the next band is the least at one k-point, among the states within 0.1 eV of the edge.", "Spin–orbit coupling on its heavy atoms can change the masses markedly.", "Coordinates of k are in the reciprocal axes of the conventional cell.", "The remaining notes are on the crystal's structure and ground state.", "Without spin–orbit coupling, the gap in r²SCAN+rVV10 of a halide of Tl or Pb is typically about 10% too narrow.", "With spin–orbit coupling a gap in r²SCAN+rVV10 is usually too narrow, so it needn't be nearer the real one than the gap without."], "values": {"electron_mass_mₑ": 1.2, "electron_masses_by_direction_mₑ": {"in the ab plane": 1.1, "along c": 1.4}, "electron_density_of_states_mass_mₑ": 2.7, "effective_density_of_conduction_states_at_300_K_per_cm3": 1.1e+20, "conduction_bottom_at": "zone-boundary point k = (0.5, 0, 0.5)", "distance_to_the_next_conduction_band_eV": 0.89, "hole_mass_mₑ": 0.83, "hole_masses_by_direction_mₑ": {"in the ab plane": 1.6, "along c": 0.43}, "hole_density_of_states_mass_mₑ": 0.99, "effective_density_of_valence_states_at_300_K_per_cm3": 2.5e+19, "valence_top_at": "zone-boundary point k = (0, 0, 1.5)", "distance_to_the_next_valence_band_eV": 0.25}, "structure": {"cell": {"a": 4.151, "c": 23.523}, "sites": [["Tl", "3a", 0, 0, 0], ["Ca", "3a", 0, 0, 0.1835], ["Se", "3a", 0, 0, 0.5859], ["Cl", "3a", 0, 0, 0.7876]], "relaxed_in": "r²SCAN+rVV10", "starting_structure": "a calculated one from the Alexandria database"}, "ground_state": {"method": "r²SCAN+rVV10", "program": "dft", "energy_above_hull_meV_per_atom": 21, "magnetic_order": "none"}, "run_times": {"this_property": ["r²SCAN+rVV10 single point with band energies, 6 runs (4 atoms, 100 k-points): from 6 s (bands at 22 k-points) to 20 s (bands at 258 k-points) on 4 vCPUs (AMD EPYC), summing to 83 s.", "BoltzTraP2, band interpolation and Boltzmann transport (4 atoms, 4 bands, 579 irreducible k-points): 40 s on 4 vCPUs (AMD EPYC).", "Together these used 8.2 vCPU-minutes."]}}